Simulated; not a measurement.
{"material": "amorphous SiO₂/largely crystalline HfO₂ with an oxide layer of 50% Al and 50% Ba", "family": "dipole layers between amorphous silica and largely crystalline hafnia", "design": {"dopant": "Ba", "codopant": "Al", "share": 50}, "added_cations_1e14_per_cm2": {"Al": 3.63, "Ba": 3.63}, "method": "Learned potentials made this structure. NEP89 quenched the two films, and PET-MAD relaxed them, and then, with every mass set to 25 u, melted the middle of the stack at 5000 K, held it at 3200 K for 4.5 ps, cooled it to 1400 K in 9 ps and then to 100 K, and relaxed it. r²SCAN at 500 eV (PAW, Γ point, dipole correction) then relaxed it for up to 12 steps, towards 0.12 eV/Å. Atoms tagged 0 stayed where the potentials put them, and those tagged 2 moved as one body. The undoped stacks' and crystalline oxides' values were calculated beforehand in the DFT code, with the same PAW files. A threshold shift is the vacuum step of a blank, which is the same stack with a layer of HfO₂, less this stack's.", "check_against_measurements": "This method missed its check: for six elements, differences between mean shifts were 0.32 V off, where 0.25 was allowed and predicting no change gives 0.44. That supports a large change's direction, and not its size. The other quantities are unchecked. Measured with Al alone, in other stacks: +40 mV for each 10¹⁴/cm² (Suarez-Segovia et al., IEEE Electron Device Letters), and +0.12 V for 0.56 nm of its oxide (Zheng et al., IEEE Transactions on Electron Devices, 2022). No measured shift was compared for Ba.", "limits": "There is no silicon channel, gate metal or fixed charge, and the layer was put at the interface by hand. The potentials have no explicit long-range electrostatics. PET-MAD's energies favour large dipoles more than r²SCAN's do, so it probably exaggerates differences between layers. The slab's free faces can set its gap. The melt's height is fixed by an assumed volume for each oxide, which the added thickness mostly repeats.", "note": "This is one small glass. Its step scatters from glass to glass by 0.6 to 1.2 V, depending on the layer, so only the mean of many is a prediction. A state's shares are as the DFT code divides it among the atoms, and another division would give other shares.", "zero_of_the_shifts": "The blank only adds HfO₂ to HfO₂, which should shift nothing, yet its vacuum step lies 0.26 ± 0.05 V from that of the stack with no layer, for an unknown cause. So the zero of these shifts is unsure by about that much, and those from the blank were mostly more negative than the measured ones.", "threshold_shift_of_all_cells_V": {"mean": -0.695, "standard_error": 0.081, "cells": 128, "mean_from_the_stack_with_no_layer": -0.43}, "r2SCAN": {"vacuum_step_hafnia_less_silica_eV": 1.095, "slab_gap_eV": 2.986, "highest_filled_state_shares": {"Si": 0.0, "O": 0.94, "Hf": 0.06, "Al": 0.0, "Ba": 0.0}, "lowest_empty_state_shares": {"Si": 0.2, "O": 0.67, "Hf": 0.0, "Al": 0.0, "Ba": 0.12}, "threshold_shift_V": -2.621, "largest_force_left_eV_per_angstrom": 0.096, "dopants": {"Al": {"effective_coordination_number": 4.55, "oxygen_bond_angstrom": 1.824, "share_of_its_oxygens_on_Si": 0.06, "share_of_its_oxygens_on_Hf": 0.88}, "Ba": {"effective_coordination_number": 4.42, "oxygen_bond_angstrom": 2.7, "share_of_its_oxygens_on_Si": 0.4, "share_of_its_oxygens_on_Hf": 0.55}}, "Si_O_Si_bridges": 46, "oxygens_on_one_Si": 5, "O_O_bonds": 0}, "structure_from_the_learned_potentials": {"cell_angstrom": [10.5, 10.5, 29.0], "elements": "Si Si O O Si O Si O Si Si O O O O O O Si O O Si O O Si O O O O O Si O O O O Si O O Si Si O O Si O Si Si O O Si Si O O O O O O Si O O O O O O O Si O O Si O Si Si O O Si O O O Hf Hf O Hf Hf O Hf Hf O O O O O O Hf O O O O O O O O O Hf Hf O O O Hf Hf O O O Hf O O O O Hf O Hf O O Hf Hf O Hf Hf Hf Hf O O O O O Hf O Hf O O O O O Hf O O O Hf O O O O Al O O O Ba Ba Ba Al O Al O O Al Ba", "tags": "101011110001111000100001101100000001100111100011101010011100011000010001112212221112122122111221222121121112122221211122121121211122221121211122111111111111111111", "positions_angstrom": [[0.79, 3.911, 11.778], [3.743, 7.962, 6.1], [9.929, 7.557, 12.825], [6.683, 7.696, 7.995], [9.316, 6.413, 11.927], [1.223, 7.833, 9.43], [6.325, 9.583, 12.027], [2.721, 5.627, 9.177], [7.82, 4.75, 7.153], [2.595, 2.684, 7.429], [5.491, 1.182, 6.266], [0.027, 0.055, 12.741], [6.103, 6.584, 13.99], [5.239, 0.2, 12.672], [6.232, 9.935, 10.388], [7.615, 5.301, 8.671], [2.109, 6.927, 8.409], [10.08, 1.79, 8.266], [6.161, 6.491, 10.455], [6.416, 6.373, 8.879], [4.412, 10.348, 8.228], [3.906, 3.559, 7.749], [4.159, 0.345, 6.692], [4.352, 2.796, 12.54], [7.725, 9.558, 12.803], [9.396, 4.462, 6.99], [4.84, 5.399, 12.349], [4.323, 1.197, 10.457], [6.806, 7.455, 6.383], [1.114, 6.364, 7.277], [6.284, 1.548, 8.763], [2.072, 2.208, 8.866], [2.573, 7.153, 5.248], [4.028, 4.717, 8.87], [5.128, 5.672, 8.217], [0.262, 3.414, 10.301], [10.091, 8.05, 9.538], [6.64, 1.864, 7.197], [7.368, 5.939, 6.128], [2.643, 0.734, 12.421], [1.223, 1.148, 13.177], [10.169, 4.996, 12.188], [9.818, 0.22, 11.2], [9.496, 8.738, 6.455], [3.752, 9.564, 5.8], [1.523, 3.654, 6.756], [4.146, 1.227, 12.057], [0.616, 2.048, 9.467], [4.477, 3.989, 10.238], [0.493, 5.216, 5.06], [7.756, 5.963, 12.212], [6.892, 3.44, 6.92], [8.404, 7.696, 15.259], [9.544, 8.254, 8.016], [1.056, 6.641, 5.685], [9.481, 6.75, 10.316], [9.635, 9.304, 10.446], [0.668, 0.809, 10.462], [3.296, 7.754, 7.664], [2.926, 1.389, 6.539], [8.011, 1.134, 6.8], [6.838, 9.523, 16.655], [3.956, 4.208, 11.762], [10.473, 7.84, 5.503], [5.292, 7.533, 5.767], [9.605, 1.288, 6.772], [10.063, 10.273, 6.39], [5.325, 0.408, 9.461], [0.107, 3.94, 6.052], [7.954, 8.522, 5.913], [10.096, 2.412, 5.663], [6.118, 6.557, 12.281], [3.314, 5.681, 19.637], [8.66, 1.285, 11.15], [1.91, 4.025, 22.123], [8.629, 0.524, 23.505], [4.337, 3.984, 19.844], [4.628, 7.53, 21.929], [3.382, 0.526, 23.514], [6.043, 2.276, 22.404], [1.577, 0.954, 14.694], [9.362, 9.019, 14.197], [1.502, 2.195, 18.301], [9.88, 4.028, 21.919], [0.638, 2.317, 20.271], [9.879, 0.527, 21.923], [4.678, 2.279, 23.881], [8.156, 7.055, 18.827], [4.628, 0.53, 21.927], [0.796, 5.776, 22.405], [6.837, 5.747, 16.724], [9.3, 10.452, 15.662], [3.216, 2.207, 19.511], [9.877, 7.527, 21.92], [1.909, 7.528, 22.124], [5.719, 9.291, 20.31], [9.927, 2.279, 23.879], [7.487, 9.277, 23.928], [7.486, 5.772, 23.934], [7.136, 8.92, 18.865], [6.043, 9.276, 22.407], [0.414, 3.856, 18.105], [4.964, 0.229, 18.074], [2.236, 2.276, 23.94], [9.939, 7.761, 19.716], [9.443, 0.398, 19.851], [0.658, 8.686, 15.173], [2.237, 9.277, 23.939], [0.467, 9.431, 20.272], [3.381, 7.526, 23.516], [7.158, 0.526, 22.113], [4.628, 4.034, 21.929], [1.908, 0.526, 22.126], [3.218, 9.075, 19.718], [0.796, 2.276, 22.408], [9.095, 9.394, 18.018], [6.481, 7.402, 15.73], [8.114, 4.419, 18.783], [9.928, 9.272, 23.879], [8.632, 7.522, 23.506], [7.101, 2.55, 18.788], [7.485, 2.274, 23.928], [4.178, 0.289, 19.824], [4.298, 7.406, 19.843], [0.795, 9.275, 22.408], [0.378, 9.573, 17.01], [7.159, 4.026, 22.114], [8.612, 2.319, 20.107], [8.424, 9.152, 20.403], [2.08, 0.221, 17.262], [7.155, 7.524, 22.121], [3.381, 4.026, 23.515], [9.927, 5.773, 23.876], [8.631, 4.023, 23.504], [5.88, 5.692, 20.253], [5.662, 7.452, 18.341], [4.678, 5.777, 23.891], [4.329, 0.678, 15.409], [2.235, 5.777, 23.935], [9.86, 3.971, 19.813], [0.121, 5.845, 20.232], [7.35, 2.002, 16.791], [4.68, 9.279, 23.885], [6.041, 5.774, 22.412], [0.735, 2.642, 12.785], [5.726, 2.273, 20.286], [5.564, 3.978, 18.272], [2.34, 4.431, 11.814], [5.109, 10.022, 16.492], [7.567, 0.517, 18.775], [2.711, 2.769, 16.701], [5.558, 8.15, 12.195], [9.776, 5.865, 16.721], [5.41, 3.434, 15.798], [7.677, 3.429, 10.756], [8.121, 0.346, 16.949], [10.349, 0.99, 18.08], [2.768, 1.208, 15.967], [0.529, 7.772, 17.948], [4.678, 8.446, 15.776], [6.81, 5.767, 18.59], [3.064, 8.795, 14.015]]}, "structure_after_r2SCAN": {"cell_angstrom": [10.5, 10.5, 29.0], "elements": "Si Si O O Si O Si O Si Si O O O O O O Si O O Si O O Si O O O O O Si O O O O Si O O Si Si O O Si O Si Si O O Si Si O O O O O O Si O O O O O O O Si O O Si O Si Si O O Si O O O Hf Hf O Hf Hf O Hf Hf O O O O O O Hf O O O O O O O O O Hf Hf O O O Hf Hf O O O Hf O O O O Hf O Hf O O Hf Hf O Hf Hf Hf Hf O O O O O Hf O Hf O O O O O Hf O O O Hf O O O O Al O O O Ba Ba Ba Al O Al O O Al Ba", "tags": "101011110001111000100001101100000001100111100011101010011100011000010001112212221112122122111221222121121112122221211122121121211122221121211122111111111111111111", "positions_angstrom": [[0.771, 3.934, 11.75], [3.743, 7.962, 6.1], [9.928, 7.575, 12.806], [6.683, 7.696, 7.995], [9.291, 6.439, 11.926], [1.222, 7.831, 9.426], [6.277, 9.578, 11.992], [2.721, 5.627, 9.164], [7.82, 4.75, 7.153], [2.595, 2.684, 7.429], [5.491, 1.182, 6.266], [-0.048, 0.077, 12.701], [6.001, 6.582, 13.98], [5.222, 0.202, 12.646], [6.202, 9.931, 10.358], [7.615, 5.301, 8.671], [2.109, 6.927, 8.409], [10.08, 1.79, 8.266], [6.166, 6.475, 10.446], [6.416, 6.373, 8.879], [4.412, 10.348, 8.228], [3.906, 3.559, 7.749], [4.159, 0.345, 6.692], [4.282, 2.779, 12.536], [7.7, 9.578, 12.708], [9.396, 4.462, 6.99], [4.845, 5.364, 12.301], [4.282, 1.19, 10.46], [6.806, 7.455, 6.383], [1.114, 6.364, 7.277], [6.284, 1.548, 8.763], [2.072, 2.208, 8.866], [2.573, 7.153, 5.248], [4.028, 4.717, 8.87], [5.128, 5.672, 8.217], [0.272, 3.447, 10.26], [10.086, 8.053, 9.542], [6.64, 1.864, 7.197], [7.368, 5.939, 6.128], [2.589, 0.715, 12.423], [1.154, 1.149, 13.146], [10.132, 5.004, 12.156], [9.786, 0.239, 11.163], [9.496, 8.738, 6.455], [3.752, 9.564, 5.8], [1.523, 3.654, 6.756], [4.092, 1.202, 12.069], [0.611, 2.056, 9.471], [4.443, 3.96, 10.225], [0.493, 5.216, 5.06], [7.734, 6.0, 12.23], [6.892, 3.44, 6.92], [8.235, 7.723, 15.201], [9.544, 8.254, 8.016], [1.056, 6.641, 5.685], [9.46, 6.759, 10.305], [9.625, 9.32, 10.409], [0.664, 0.812, 10.449], [3.296, 7.754, 7.664], [2.926, 1.389, 6.539], [8.011, 1.134, 6.8], [6.651, 9.522, 16.571], [3.929, 4.19, 11.754], [10.473, 7.84, 5.503], [5.292, 7.533, 5.767], [9.605, 1.288, 6.772], [10.063, 10.273, 6.39], [5.302, 0.427, 9.469], [0.107, 3.94, 6.052], [7.954, 8.522, 5.913], [10.096, 2.412, 5.663], [6.08, 6.566, 12.306], [3.144, 5.683, 19.53], [8.657, 1.33, 11.041], [1.714, 4.022, 22.041], [8.434, 0.521, 23.423], [4.146, 3.982, 19.777], [4.432, 7.527, 21.847], [3.187, 0.523, 23.432], [5.848, 2.272, 22.322], [1.412, 0.98, 14.676], [9.232, 9.037, 14.187], [1.316, 2.187, 18.243], [9.685, 4.025, 21.836], [0.456, 2.315, 20.182], [9.684, 0.524, 21.84], [4.483, 2.276, 23.799], [7.981, 7.042, 18.735], [4.433, 0.527, 21.844], [0.601, 5.773, 22.322], [6.696, 5.715, 16.646], [9.119, 10.475, 15.584], [3.035, 2.215, 19.443], [9.682, 7.524, 21.837], [1.713, 7.525, 22.042], [5.535, 9.281, 20.213], [9.731, 2.276, 23.796], [7.291, 9.274, 23.846], [7.291, 5.769, 23.851], [6.96, 8.914, 18.791], [5.848, 9.273, 22.324], [0.219, 3.823, 18.013], [4.758, 0.248, 17.963], [2.041, 2.273, 23.858], [9.752, 7.736, 19.662], [9.25, 0.391, 19.796], [0.509, 8.706, 15.143], [2.042, 9.274, 23.857], [0.274, 9.427, 20.171], [3.186, 7.523, 23.434], [6.963, 0.523, 22.031], [4.433, 4.03, 21.847], [1.713, 0.523, 22.044], [3.057, 9.072, 19.624], [0.6, 2.273, 22.326], [8.883, 9.39, 17.899], [6.319, 7.41, 15.742], [7.942, 4.418, 18.703], [9.732, 9.269, 23.797], [8.437, 7.52, 23.423], [6.921, 2.544, 18.718], [7.29, 2.271, 23.845], [4.007, 0.285, 19.741], [4.131, 7.403, 19.753], [0.6, 9.272, 22.325], [0.205, 9.563, 16.998], [6.963, 4.023, 22.032], [8.421, 2.312, 20.028], [8.239, 9.136, 20.314], [1.919, 0.208, 17.213], [6.96, 7.521, 22.039], [3.186, 4.023, 23.433], [9.732, 5.77, 23.794], [8.436, 4.02, 23.421], [5.699, 5.711, 20.164], [5.502, 7.433, 18.213], [4.483, 5.774, 23.808], [4.139, 0.638, 15.293], [2.04, 5.774, 23.853], [9.674, 3.954, 19.742], [-0.075, 5.827, 20.134], [7.158, 1.992, 16.716], [4.485, 9.276, 23.803], [5.846, 5.771, 22.33], [0.708, 2.656, 12.732], [5.538, 2.261, 20.191], [5.399, 3.996, 18.212], [2.318, 4.472, 11.807], [4.93, 10.016, 16.403], [7.377, 0.508, 18.701], [2.592, 2.752, 16.651], [5.526, 8.143, 12.141], [9.557, 5.833, 16.682], [5.186, 3.429, 15.779], [7.638, 3.488, 10.851], [7.943, 0.342, 16.89], [10.17, 0.969, 18.017], [2.621, 1.184, 15.935], [0.327, 7.755, 17.878], [4.499, 8.43, 15.713], [6.626, 5.747, 18.52], [2.841, 8.721, 14.008]]}, "run_times": ["melt and quench of 2 cells with the learned potential PET-MAD, 64 runs (162 atoms): 2,515 to 5,271 s each on 4 vCPUs (AMD EPYC, Intel Xeon).", "r²SCAN relaxation, 128 runs (162 atoms): 84 to 915 s each on 16 vCPUs (AMD EPYC, Intel Xeon).", "HSE06 single point, 4 runs (162 atoms): 379 to 1,149 s each on 16 vCPUs (AMD EPYC, Intel Xeon)."]}